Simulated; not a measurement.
{"formula": "Ag6Al5", "space_group": "Cm", "property": "orbital make-up of the electronic states", "method": {"name": "r²SCAN, with Löwdin's projections of the states", "program": "our DFT code", "known_error": "In our tests on 61 crystals, our DFT code and VASP agreed within 0.05 eV on a centre and 1 point on a share nine times in ten, but another choice of orbitals often changes a share by 10 to 60% of itself, and typically moves a centre by 0.1 eV, or by 0.3 for an early metal's d and 0.7 for a metal's p."}, "notes": ["Our DFT code projects the states on free atoms' orbitals, made orthogonal by Löwdin's method, and our own script averages over energy, so counts and shares are approximate.", "A shell's centre is the mean energy of the middle 80% of its filled states, over all its element's atoms, and its marks are the means around their 10% and 90% points. Its count includes its share of the bonds, so a formally empty shell has one too.", "Energies are from the Fermi level, and states are counted down to −12 eV, or −17 for Al 3p. A shell may have gaps between its marks, so its centre is a mean and needn't be a level. Weight in a distant band can pull a mark far out, and the centre too.", "Densities of states are of both spins, and are converged to about 5%, except beside narrow peaks and in dips. Those at the Fermi level are averaged over about 0.1 eV, so beside a steep edge they take in its tail."], "caution": "Some of these results are doubtful; see the notes after them.", "values": {"filled_shells": {"Ag 4d": {"electrons_per_atom": 9.8, "centre_eV": -5.57, "lower_mark_eV": -6.8, "upper_mark_eV": -4.1}, "Al 3p": {"electrons_per_atom": 2.4, "centre_eV": -4.16, "lower_mark_eV": -8.2, "upper_mark_eV": -0.8}}, "states_at_the_fermi_level_per_eV_per_atom": 0.32, "mean_states_per_eV_per_atom_in_ranges_from_the_fermi_level": {"−1.5 to 0 eV": 0.3, "−0.3 to 0 eV": 0.29, "0 to 0.3 eV": 0.29, "0 to 1.5 eV": 0.3}, "shares_at_the_fermi_level_percent": {"Al 3p": 46, "Ag 4d": 10, "the rest": 44}, "states_at_the_fermi_level_per_eV_per_atom_of_its_element": {"Ag 4d": 0.06, "Al 3p": 0.32}}, "structure": {"cell": {"a": 14.839, "b": 2.909, "c": 8.408, "beta": 91.64}, "sites": [["Ag", "2a", 0, 0, 0], ["Ag", "2a", 0.0843, 0, 0.4357], ["Ag", "2a", 0.1793, 0, 0.898], ["Ag", "2a", 0.3659, 0, 0.8011], ["Ag", "2a", 0.7259, 0, 0.6146], ["Ag", "2a", 0.816, 0, 0.0927], ["Al", "2a", 0.2709, 0, 0.3568], ["Al", "2a", 0.4501, 0, 0.2662], ["Al", "2a", 0.5466, 0, 0.7195], ["Al", "2a", 0.6367, 0, 0.1687], ["Al", "2a", 0.9082, 0, 0.5397]], "relaxed_in": "r²SCAN", "starting_structure": "a calculated one from the Alexandria database"}, "ground_state": {"method": "r²SCAN", "program": "our DFT code", "energy_above_hull_meV_per_atom": 36, "magnetic_order": "none"}, "notes_on_the_results": {"notes": ["Within 1.5 eV of the Fermi level the density of states, per eV and atom and averaged over about 0.1 eV, is highest (0.33) at +1.40 eV. Within 1.5 eV of the Fermi level it is lowest (0.26) at +1.10 eV.", "The rest of the states lies in shells that aren't named, such as most elements' outer s, or in no orbital, as between the atoms. At the Fermi level it is so large that the named shells are a poor description. Most metals' empty p shells aren't projected on, so their neighbours' counts and shares take in part of that weight."]}, "run_times": {"this_property": ["Our DFT code, r²SCAN single point with density of states (11 atoms, 720 k-points, 4,232-point k-mesh for the density of states): 1.9 min on 16 vCPUs (AMD EPYC)."]}}